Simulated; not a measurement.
{"reaction": "CoCp(CO)(thf) → CoCp(thf) + CO", "what": "Loss of CO from carbonyl(cyclopentadienyl)(tetrahydrofuran)cobalt as a neutral molecule, in the gas", "ligands": {"Cp": "cyclopentadienyl", "CO": "carbonyl", "thf": "tetrahydrofuran"}, "about": "Each species is calculated as one uncharged molecule in vacuum, in its lowest form found, whatever its form in a real solid, liquid or vapour. Molecules are chosen to fill series, and some have never been made.", "series": ["Loss of CO from MCp(CO)(thf) as a neutral molecule, in the gas", "Loss of CO from CoCp(CO)Z (Z neutral) as a neutral molecule, in the gas"], "method": {"program": "The DFT code, in Gaussian basis sets, with all electrons and scalar relativity (X2C).", "structures": "Shapes, conformers and spins were searched with the learned potential OrbMol-v2. The lowest few of each spin were then relaxed in PBE0-D3(BJ), which also gave the harmonic vibrations. That used x2c-TZVPPall on C and H, and the energies' basis on other atoms.", "energies": "Single points on those structures, each with a search for lower electronic states, in x2c-TZVPPall (quadruple zeta from K on) with added diffuse functions, and with no counterpoise correction. Open shells are unrestricted, and so is a singlet where that lowers it. Each species has the spin that is lowest in ωB97M-V, which is the main method. ωB97M(2) is a double hybrid. Its second-order term can fail badly for a partly filled d shell, above all in the first row.", "thermal_terms": "An ideal gas at 1 bar, of rigid rotors with PBE0-D3(BJ)'s unscaled harmonic vibrations. The entropy of modes under about 100 cm⁻¹ is damped by Grimme's formula. Only one conformer counts, so entropies and free energies of floppy molecules are rough. All the methods share these terms, and the spin–orbit shift.", "charges_and_bond_orders": "Intrinsic charges and spin populations come from the DFT code's own form of intrinsic atomic orbitals, and bond orders are Wiberg–Mayer indices in similar orbitals.", "spin_orbit_coupling": "Only degenerate radicals' first-order lowering is counted, from their PBE0 orbitals, or for a free atom from the DFT code's built-in PBE atom."}, "check_against_measurements": "On 25 measured binding enthalpies of neutral ligands (mostly CO on transition metals, and amines and ethers on group 13), ωB97M-V is off by a mean of 13 kJ/mol (12%), and misses the marks that were set beforehand. Its changes between like molecules are 52% off, and 23 of the 27 clear ones have the right sign. The other methods' mean errors are PBE0-D3(BJ) 14% (a miss), r²SCAN-D4 17% (a miss), ωB97M(2) 27% (a miss), CCSD(T) 9.9% on 18. CCSD(T)'s leaves out 2 cases with a free Cu atom or opposed spins, withheld by a rule made after this check showed that such values can be far off.", "check_of_the_search": "Of 139 random reactions that were searched again, with 2.5 times the effort and other random starts, 0 of 263 species and 2 of 32 saddles came out over 4 kJ/mol lower. The largest fall in a barrier was 41 kJ/mol (13%). The reaction enthalpies moved by a mean of 0.1 kJ/mol (0.04%). That leaves out 1 whose repeat hadn't ended.", "doubts": ["Some of these results are doubtful; see the notes after them."], "products_less_reactants": {"enthalpy_at_298_K_kJ_per_mol": {"ωB97M-V": 116.1, "PBE0-D3(BJ)": 144.9, "r²SCAN-D4": 179.5, "ωB97M(2)": 144.7}, "agreement": "The 4 values agree on its sign. They span 63 kJ/mol, or 55% of ωB97M-V's.", "no_value": {"CCSD(T)": "A run failed, or lacked memory."}, "its_parts_kJ_per_mol": {"ωB97M-V electronic energy": 122.7, "spin–orbit shift": 0.0, "PBE0-D3(BJ) zero-point energy": -8.5, "heating to 298 K": 1.9}, "PBE0-D3(BJ)_entropy_at_298_K_J_per_mol_K": 155, "ωB97M-V_Gibbs_energy_at_1_bar_kJ_per_mol": {"298 K": 70, "500 K": 37, "700 K": 5}, "D3(BJ)_dispersion's_part_of_PBE0's_value_kJ_per_mol": 10.2}, "the_broken_bond_in_PBE0-D3(BJ)": {"ligand": "CO", "distances_Å": {"Co–C": 1.78}, "bond_order": 0.97, "relaxed_force_constant_N_per_m": 277, "ligand's_intrinsic_charge_e": -0.24, "ligand's_Bader_charge_e": -0.3, "electronic_energy_to_part_the_unrelaxed_fragments_kJ_per_mol": 197, "their_relaxation_afterwards_kJ_per_mol": {"the rest": -43, "the ligand": -3}}, "ceilings_on_the_rate": {"method": "A rough ceiling, as no path was searched: the equilibrium constant, times the rate at which the two products would rejoin if every collision of hard spheres 5 Å across did so, and at most kT/h. A barrier to rejoining, a change of spin or the need to line up makes the real rate lower, perhaps by powers of ten. It's the forward rate alone, in the high-pressure limit, so a small molecule at a reactor's pressure can be far slower, and a surface far faster. The rates aren't checked against measurements, and an error of 10 kJ/mol changes one 8-fold at 300 °C. The methods share their entropies, whose error can be tenfold too, and isn't in the spread.", "200 °C": {"log10_of_the_rate_per_s": {"ωB97M-V": 5.3, "PBE0-D3(BJ)": 2.1, "r²SCAN-D4": -1.7, "ωB97M(2)": 2.1}, "spread_across_methods_in_powers_of_ten": 7.0, "in_ωB97M-V": {"set_by": "the products' parting", "ΔH_kJ_per_mol": 115, "log10_of_the_prefactor_of_exp(−ΔH/RT)_per_s": 18.0}}, "300 °C": {"log10_of_the_rate_per_s": {"ωB97M-V": 7.5, "PBE0-D3(BJ)": 4.9, "r²SCAN-D4": 1.8, "ωB97M(2)": 4.9}, "spread_across_methods_in_powers_of_ten": 5.8, "in_ωB97M-V": {"set_by": "the products' parting", "ΔH_kJ_per_mol": 114, "log10_of_the_prefactor_of_exp(−ΔH/RT)_per_s": 17.9}}, "400 °C": {"log10_of_the_rate_per_s": {"ωB97M-V": 9.1, "PBE0-D3(BJ)": 6.9, "r²SCAN-D4": 4.2, "ωB97M(2)": 6.9}, "spread_across_methods_in_powers_of_ten": 4.9, "in_ωB97M-V": {"set_by": "the products' parting", "ΔH_kJ_per_mol": 113, "log10_of_the_prefactor_of_exp(−ΔH/RT)_per_s": 17.9}}}, "species": [{"species": "CoCp(CO)(thf)", "name": "carbonyl(cyclopentadienyl)(tetrahydrofuran)cobalt", "formula": "C10H13CoO2", "spin": "triplet", "⟨S²⟩_in_ωB97M-V": 2.052, "spins_tried": ["singlet", "triplet"], "electronic_energies_of_other_low_spins_over_this_one_kJ_per_mol": {"broken-symmetry singlet (a mixture of spins, with ⟨S²⟩ = 0.33 in ωB97M-V)": {"ωB97M-V": 31.9, "PBE0-D3(BJ)": 33.6, "r²SCAN-D4": 9.8, "ωB97M(2)": -60.5}}, "starts_relaxed": {"by the learned potential": 66, "by DFT, until clearly higher": 6}, "in_PBE0-D3(BJ)": {"bonds_to_the_centre": [{"ligand": "Cp", "count": 1, "binds": "by 5 of its 5 possible donor atoms", "distances_Å": {"Co–C": [2.167, 2.188, 2.195, 2.255, 2.26]}, "sum_of_those_bonds'_orders": 0.75, "ligand's_intrinsic_charge_e": -0.7}, {"ligand": "CO", "count": 1, "distances_Å": {"Co–C": 1.78}, "bond_order": 0.97, "relaxed_force_constant_N_per_m": 277, "ligand's_intrinsic_charge_e": -0.24}, {"ligand": "thf", "count": 1, "distances_Å": {"Co–O": 2.18}, "bond_order": 0.16, "relaxed_force_constant_N_per_m": 41, "ligand's_intrinsic_charge_e": 0.07}], "angles_degrees": {"C–Co–Cp": [130], "C–Co–O": [100], "Cp–Co–O": [129]}, "centre's_charge_e": {"intrinsic": 0.87, "Bader": 0.8}, "centre's_intrinsic_spin_population": 1.93, "dipole_moment_D": 5.33, "highest_filled_level_eV": -5.02, "orbital_gap_eV": 4.4, "zero_point_energy_kJ_per_mol": 551.3, "entropy_at_298_K_J_per_mol_K": 510, "strongest_harmonic_infrared_bands_[cm⁻¹,km/mol]": [[791, 151], [919, 74], [1106, 62], [2078, 1009], [3048, 54]], "atoms_Å": "Co 0.000 0.000 0.000; C 1.237 -1.106 1.426; C 1.046 -1.882 0.251; C 1.650 -1.188 -0.827; C 2.233 -0.002 -0.317; C 1.987 0.041 1.075; H 0.908 -1.366 2.420; H 0.553 -2.840 0.199; H 1.688 -1.515 -1.855; H 2.769 0.738 -0.891; H 2.286 0.831 1.747; C -0.478 1.707 0.155; O -0.630 2.833 0.305; C -3.845 -0.919 -2.069; C -2.917 -1.954 -2.694; C -1.839 -2.090 -1.635; O -1.763 -0.808 -0.996; C -2.858 0.022 -1.411; H -4.487 -1.386 -1.318; H -4.481 -0.413 -2.794; H -3.406 -2.903 -2.911; H -2.491 -1.569 -3.623; H -2.103 -2.836 -0.880; H -0.856 -2.330 -2.037; H -2.483 0.772 -2.113; H -3.248 0.531 -0.530"}}, {"species": "CoCp(thf)", "name": "(cyclopentadienyl)(tetrahydrofuran)cobalt", "formula": "C9H13CoO", "spin": "triplet", "⟨S²⟩_in_ωB97M-V": 2.02, "spins_tried": ["singlet", "triplet"], "electronic_energies_of_other_low_spins_over_this_one_kJ_per_mol": {"broken-symmetry singlet (a mixture of spins, with ⟨S²⟩ = 1.00 in ωB97M-V)": {"ωB97M-V": 57.8, "PBE0-D3(BJ)": 54.3, "r²SCAN-D4": 50.2, "ωB97M(2)": 40.8}}, "starts_relaxed": {"by the learned potential": 54, "by DFT, until clearly higher": 6}, "in_PBE0-D3(BJ)": {"bonds_to_the_centre": [{"ligand": "Cp", "count": 1, "binds": "by 5 of its 5 possible donor atoms", "distances_Å": {"Co–C": [2.075, 2.098, 2.116, 2.148, 2.153]}, "sum_of_those_bonds'_orders": 1.1, "ligand's_intrinsic_charge_e": -0.84}, {"ligand": "thf", "count": 1, "distances_Å": {"Co–O": 1.98}, "bond_order": 0.25, "relaxed_force_constant_N_per_m": 115, "ligand's_intrinsic_charge_e": 0.12}], "angles_degrees": {"Cp–Co–O": [156]}, "centre's_charge_e": {"intrinsic": 0.72, "Bader": 0.61}, "centre's_intrinsic_spin_population": 1.85, "dipole_moment_D": 6.97, "highest_filled_level_eV": -4.34, "orbital_gap_eV": 3.8, "zero_point_energy_kJ_per_mol": 529.4, "entropy_at_298_K_J_per_mol_K": 467, "strongest_harmonic_infrared_bands_[cm⁻¹,km/mol]": [[791, 80], [925, 83], [1016, 51], [1092, 75], [3060, 48]], "atoms_Å": "Co 0.000 0.000 0.000; C 0.270 -1.880 -0.933; C 0.522 -0.808 -1.838; C -0.680 -0.060 -1.984; C -1.674 -0.669 -1.168; C -1.086 -1.784 -0.521; H 0.970 -2.648 -0.645; H 1.450 -0.621 -2.357; H -0.821 0.792 -2.631; H -2.701 -0.351 -1.076; H -1.587 -2.457 0.160; C -0.848 1.302 3.950; C 0.644 1.000 4.023; C 1.080 1.189 2.583; O -0.072 0.843 1.790; C -1.231 0.674 2.627; H -1.412 0.882 4.783; H -1.022 2.380 3.928; H 0.808 -0.033 4.337; H 1.185 1.655 4.705; H 1.338 2.228 2.365; H 1.905 0.544 2.284; H -1.432 -0.396 2.720; H -2.070 1.150 2.124"}}, {"species": "CO", "name": "carbon monoxide", "formula": "CO", "smiles": "[C-]#[O+]", "spin": "singlet"}], "notes_on_the_results": {"doubts": ["Without the double hybrid the functionals' values of the reaction energy still span 63 kJ/mol, and no CCSD(T) decides between them.", "The methods disagree on the spin of CoCp(CO)(thf): the broken-symmetry singlet (a mixture of spins, with ⟨S²⟩ = 0.33 in ωB97M-V) is lower in ωB97M(2). Every value is for the triplet."]}, "run_times": ["search over shapes, conformers and spins, with the learned potential OrbMol-v2, 3 runs (2 to 26 atoms): 11 to 378 s each on 4 vCPUs (AMD EPYC, Intel Xeon).", "PBE0-D3(BJ) relaxations and vibrations, in the DFT code (26 atoms): 3,554 s on 16 vCPUs (AMD EPYC).", "single points in four functionals, with PBE0's charges and bond orders, in the DFT code, 2 runs (26 atoms): 555 to 836 s each on 16 vCPUs (AMD EPYC, Intel Xeon).", "PBE0-D3(BJ) relaxations and vibrations, in the DFT code (24 atoms): 3,218 s on 8 vCPUs (AMD EPYC).", "single points in four functionals, with PBE0's charges and bond orders, in the DFT code, 2 runs (24 atoms): 909 to 1,559 s each on 8 vCPUs (AMD EPYC, Intel Xeon).", "PBE0-D3(BJ) relaxations and vibrations, in the DFT code (2 atoms): 6 s on 4 vCPUs (AMD EPYC).", "single points in four functionals, with PBE0's charges and bond orders, in the DFT code (2 atoms): 9 s on 4 vCPUs (AMD EPYC).", "CCSD(T), not tried on CPUs once it had given no value on a GPU: 1 s on 4 vCPUs (AMD EPYC).", "CCSD(T) in a triple-zeta basis, and MP2 in a quadruple-zeta one, in the DFT code, 2 runs (24 atoms): 802 to 904 s each on one H100.", "CCSD(T) in a triple-zeta basis, and MP2 in a quadruple-zeta one, in the DFT code (2 atoms): 3 s on 4 vCPUs (AMD EPYC).", "PBE0-D3(BJ) single points of the two unrelaxed fragments, in the DFT code (24 atoms): 42 s on 8 vCPUs (AMD EPYC)."]}